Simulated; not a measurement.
{"formula": "NdNiB5O10", "space_group": "P2_1/c", "property": "magnetic ordering temperature, exchange couplings and magnons", "method": {"name": "r²SCAN+U (U = 2.4 eV on Ni) fit to collinear orders' energies, with a classical Monte Carlo", "program": "Our DFT code and UppASD 6.0.2", "known_error": "On oxides and fluorides with a U it was mostly too low, and came within a quarter of the measured ordering temperature for 7 of 9 in our first test but only 1 of 11 in a second, where it gave 0.1 to 2 times the measured one, and it was far too high for a ferromagnetic iodide."}, "notes": ["These values belong to the calculated collinear order, which may well not be the real one, and another order would have others.", "The couplings are from the energies of collinear orders, with the relaxed crystal held. 11 runs were made, in cells of up to 136 atoms. The k-meshes have 8 to 27 points.", "The model leaves out anisotropy, which can hold a collinear order against a small gain.", "The Curie–Weiss temperature is much rougher than an ordering temperature, and can have the wrong sign where couplings compete.", "A coupling's neighbours are the number of such pairs that an atom of its first site has, on average.", "With the same couplings, quantum spins S would have mean-field and Curie–Weiss temperatures (S + 1)/S times as large as these classical ones.", "With a U the couplings and magnons may still be too strong. Classical spins order too low, which can hide that in the temperature.", "The remaining notes are on the crystal's structure and ground state.", "Nd is calculated as trivalent, with its 4f electrons held in the core, so their moment and levels are left out. Its PAW file is pslibrary's, regenerated with an added f projector that was set by agreement with VASP.", "In our tests on oxides of divalent Mn or Ni, the gap in r²SCAN with a U was mostly too narrow, by up to 1.8 eV.", "r²SCAN+U can choose the wrong magnetic order, or give one to a crystal that really has none."], "caution": "Some of these results are doubtful; see the notes after them.", "structure": {"cell": {"a": 8.628, "b": 7.585, "c": 12.453, "beta": 130.37}, "sites": [["Nd", "4e", 0.0552, 0.181, 0.2352], ["Ni", "4e", 0.4748, 0.5882, 0.8723], ["B", "4e", 0.0907, 0.6752, 0.6078], ["B", "4e", 0.157, 0.5982, 1.0001], ["B", "4e", 0.2753, 0.0344, 0.0548], ["B", "4e", 0.348, 0.5785, 0.2603], ["B", "4e", 0.4819, 0.1871, 0.913], ["O", "4e", 0.0291, 0.7241, 0.987], ["O", "4e", 0.0912, 0.1074, 0.9183], ["O", "4e", 0.1195, 0.5493, 0.8822], ["O", "4e", 0.2014, 0.7108, 0.2335], ["O", "4e", 0.2333, 0.5264, 0.6481], ["O", "4e", 0.3183, 0.5364, 0.1306], ["O", "4e", 0.3202, 0.0879, 0.8055], ["O", "4e", 0.3252, 0.624, 0.5098], ["O", "4e", 0.4286, 0.1515, 0.4308], ["O", "4e", 0.4494, 0.1534, 0.1339]], "relaxed_in": "r²SCAN+U (U = 2.4 eV on Ni)", "starting_structure": "a measured one from the Crystallography Open Database"}, "values": {"curie_temperature_without_4f_moments_K": null, "mean_field_temperature_without_4f_moments_K": null, "curie_weiss_temperature_without_4f_moments_K": 0.71, "model_keeps_the_order": false, "magnon_bandwidth_meV": null, "mean_spins_with_what_they_induce_μB": {"Ni": 2.0}, "chief_couplings": [{"pair": "Ni–Ni", "distance_Å": 3.21, "neighbours": 1, "J_meV": 0.2}, {"pair": "Ni–Ni", "distance_Å": 5.06, "neighbours": 2, "J_meV": -0.01}, {"pair": "Ni–Ni", "distance_Å": 6.69, "neighbours": 2, "J_meV": 0.0}, {"pair": "Ni–Ni", "distance_Å": 7.05, "neighbours": 2, "J_meV": 0.0}]}, "ground_state": {"method": "r²SCAN+U", "program": "our DFT code", "energy_above_hull_meV_per_atom": 0, "magnetic_order_without_4f_moments": "ferromagnetic", "kind_of_order_is_decided_in_this_method": false}, "notes_on_the_results": {"notes": ["They are fitted to E = −Σ J e·e over pairs of unit vectors, so a positive J favours parallel spins. There are 5 couplings, out to 7.0 Å, which take in those of longer bonds. Of the couplings, 1 is too small to tell from none, and taken as none. The fit misses the energies by 0.00 meV per spin, where those energies span 0.23 meV per spin. The 4f spins of Nd are left out, since those electrons are held in the core. So these results are for the other spins alone. In the real crystal the 4f spins couple to those, which can change the order, its temperature and its magnons, most where the other spins' own couplings are weak.", "All of one atom's couplings add up to: Ni +0.18 meV.", "Cooled in UppASD, the model ends in another collinear order, 0.02 meV per spin below this order. That gain is 16.6% of the cooled state's energy. In that state the Ni–Ni pairs at 5.06 Å that are parallel in this order have a mean cosine of −1.00, and the Ni–Ni pairs at 6.69 Å that are parallel in this order have a mean cosine of −1.00.", "In a classical Monte Carlo (UppASD) the cooled state orders at 0.10 K, against 0.85 K in mean field. Since that state isn't the collinear order that was calculated, neither of its temperatures is given as a value.", "The remaining notes are on the crystal's structure and ground state.", "The magnetic order is undecided, since the lowest states are too close to rank with confidence."]}, "run_times": {"this_property": ["Our DFT code, r²SCAN+U single point, 11 runs (spin-polarised): from 29 s (68 atoms, 3×3×3 k-mesh) to 1.7 min (136 atoms, 8 k-points) on 16 vCPUs (AMD EPYC), summing to 9.0 min.", "UppASD, classical Heisenberg Monte Carlo temperature scan with the model's ground state (4 spins and 14 couplings per cell, supercells of some thousands of spins): 23 s on 16 vCPUs (AMD EPYC).", "Together these used 2.5 vCPU-hours."]}}